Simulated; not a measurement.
{"formula": "V2WO8", "space_group": "Cm", "property": "surface energy and band edges", "of": {"face": "(0 0 1)", "terminations": ["2 O (out of 3 O), with V at 1.60 Å and W at 1.70 Å beneath it as cut", "O (out of 3 O), with V at 1.58 Å beneath it as cut"]}, "method": {"name": "r²SCAN on a slab", "program": "dft"}, "notes": ["The cut shares one plane's atoms unevenly between the two sides, and a face that ends in a whole plane can have very different values.", "The cut breaks 2.9 W–O (2.38 Å) bonds per nm², for the two new faces together.", "The slab's two sides differ, so its energy and stress are their means, and any pair of numbers is in the order of the terminations.", "The slab is bare and stoichiometric. A learned potential (PET-OMat) chose its cut.", "The values leave out spin–orbit coupling.", "The remaining notes are on the crystal's structure and ground state.", "The gap in r²SCAN is typically 20 to 30% too narrow, by our tests."], "caution": "Some of these results are doubtful; see the notes after them.", "structure": {"cell": {"a": 18.967, "b": 3.665, "c": 4.107, "beta": 90.12}, "sites": [["V", "2a", 0, 0, 0], ["V", "2a", 0.3792, 0, 0.2066], ["W", "2a", 0.1899, 0, 0.0252], ["O", "2a", 0.0007, 0, 0.6158], ["O", "2a", 0.0908, 0, 0.0978], ["O", "2a", 0.1898, 0, 0.6052], ["O", "2a", 0.2884, 0, 0.1023], ["O", "2a", 0.3777, 0, 0.5907], ["O", "2a", 0.4806, 0, 0.0955], ["O", "2a", 0.6894, 0, 0.1147], ["O", "2a", 0.8981, 0, 0.112]], "relaxed_in": "r²SCAN", "starting_structure": "a calculated one from the Alexandria database", "slab": {"atoms": 55, "thickness_A": 20.5, "surface_cell": {"a": 3.66, "b": 9.66, "gamma": 79.1}}}, "values": {"mean_surface_energy_J_per_m2": null, "ionisation_energy_eV": null, "electron_affinity_eV": null}, "ground_state": {"method": "r²SCAN", "program": "dft", "energy_above_hull_meV_per_atom": 23, "magnetic_order": "none"}, "notes_on_the_results": {"notes": ["As cut, the slab seems to have an electric field inside, from a polar cut or from charge that passes between its sides, and it wasn't relaxed. Another termination of this face needn't have one. Such a field tilts a slab's levels, and makes its energy depend on its thickness. So its figures are unreliable, and none is given as a value."], "on_the_method": {"known_error": "None applies, since it gives no value."}}, "run_times": {"this_property": ["The learned potential PET-OMat, first guess at the structure, which DFT may not use (11 atoms): 11 s on 4 vCPUs (AMD EPYC).", "The learned potential PET-OMat, screening and relaxations of candidate slabs, 3 runs (at most 128 atoms): from 95 s (1 face) to 6.5 min (14 faces) on 16 vCPUs, summing to 11 min.", "r²SCAN single point, 9 runs: from 12 s (11 atoms, 266 k-points) to 2.8 min (55 atoms, 90 k-points, cell with vacuum) on 16 vCPUs (AMD EPYC), summing to 11 min.", "r²SCAN single point, 4 runs (11 atoms): from 13 s (140 k-points) to 1.7 min (1,440 k-points) on 4 vCPUs, summing to 2.5 min.", "r²SCAN relaxation in a fixed cell, 2 runs (4 k-points, cell with vacuum, 9 steps): 40 s (66 atoms) and 65 s (99 atoms) on 16 vCPUs (AMD EPYC).", "r²SCAN single point with band energies (99 atoms, 14 k-points, bands at 16 k-points, cell with vacuum): 3.0 min on 16 vCPUs (AMD EPYC).", "r²SCAN single point with band energies, 2 runs (11 atoms, bands at 1 k-point): 9 s (64 k-points) and 10 s (60 k-points) on 4 vCPUs (AMD EPYC).", "HSE06 single point with band energies (11 atoms, 64 k-points, bands at 5 k-points): 29 s on 16 vCPUs (AMD EPYC).", "HSE06 single point (66 atoms, 4 k-points, cell with vacuum): 17 min on 16 vCPUs (AMD EPYC).", "Together these used 12 vCPU-hours.", "These runs were for 3 cuts of its faces together."]}}